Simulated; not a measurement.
{"formula": "Ba2Au4Sn3Bi", "space_group": "P-4m2", "property": "optical response and colour of a metal", "method": {"name": "r²SCAN", "program": "dft", "known_error": "In our tests on 21 metals, its reflectance near 633 nm missed the measured one by 4 percentage points in the median, but by 19 to 28 in copper, TiN and AuAl₂, and in an earlier test by 38 in VN."}, "notes": ["The spectrum is that of independent particles, without local fields or spin–orbit coupling. The free electrons' damping isn't calculated, but taken as 0.1 eV. The transitions between bands are smeared by 0.1 eV, and their lifetimes, which would smooth peaks and dips, are left out.", "A reflectance is a flat surface's at normal incidence, and the colour is that of its mirror reflection in daylight. They and ε are means over polarisations. The film is free-standing and has that mean ε, and the sunlight is AM1.5G. The sphere is far smaller than the wavelength, and a value for a range is a mean over photon energy.", "r²SCAN puts the filled d bands of Au too high, so any transitions from them begin too low, in a true metal by some tenths of an eV.", "The lowest plasmon is taken as the first energy at which ε₁ rises through zero with an ε₂ under 2, or under 5 if that zero is sharp. The strongest peak of energy loss can lie far higher. Over 8 eV ε₁ often grazes zero, so the plasmon can be many eV wide, and another zero could have counted. Its energy hasn't been tested against measurement."], "values": {"unscreened_plasma_energy_of_free_electrons_eV": 4.19, "least_unscreened_plasma_energy_over_polarisations_eV": 2.8, "polarisation_of_plasmon_and_onset": "across c", "lowest_plasmon_eV": 10.89, "interband_onset_eV": null, "reflectance_percent": {"450 nm": 50, "550 nm": 52, "633 nm": 53, "650 nm": 54}, "permittivity_at_633_nm": {"ε1": -4.1, "ε2": 14}, "interband_ε2": {"0.5 eV": 75, "0.75 eV": 43, "1 eV": 27, "1.25 eV": 18, "1.5 eV": 17, "2 eV": 13, "3 eV": 11, "5 eV": 6.7}, "plasmonic_quality_−ε1/ε2_at_633_nm": 0.29, "colour_CIELAB": {"L*": 77, "a*": 2, "b*": 1, "C*": 2}, "sunlight_absorbed_by_an_opaque_piece_percent": 39, "daylight_through_a_10_nm_film_percent": 34, "width_of_hyperbolic_range_eV": 0.0, "absorption_of_a_small_sphere_in_water_um2_per_um3": {"400 to 700 nm": 21, "700 to 1350 nm": 6.7}, "mean_interband_ε2_from_800_to_2500_nm": 33}, "structure": {"cell": {"a": 4.898, "c": 11.276}, "sites": [["Ba", "2g", 0, 0.5, 0.239], ["Au", "1a", 0, 0, 0], ["Au", "1b", 0.5, 0.5, 0], ["Au", "2g", 0, 0.5, 0.6386], ["Sn", "1c", 0.5, 0.5, 0.5], ["Sn", "2g", 0, 0.5, 0.8796], ["Bi", "1d", 0, 0, 0.5]], "relaxed_in": "r²SCAN", "starting_structure": "a calculated one from the Alexandria database"}, "ground_state": {"method": "r²SCAN", "program": "dft", "energy_above_hull_meV_per_atom": 12, "magnetic_order": "none"}, "notes_on_the_results": {"notes": ["The free electrons' plasma energy is 4.19 eV (4.7 across c and 2.8 along c). The plasmon is given for light polarised across c, where the crystal conducts best. With the transitions between bands, the lowest plasmon lies at 10.89 eV, where that polarisation's ε₁ rises through zero and ε₂, with the free electrons' part, is 0.97.", "For light polarised across c, the ε₂ of the transitions between bands is already over 1 at 0.3 eV, the lowest energy that is looked at, so no onset is given. A clear window, in which it stays under 1 just above the plasmon, is looked for only where the plasmon lies under 5 eV.", "At 633 nm, by axis, ε is −6.6 + 16i across c and 1.1 + 10i along c. Depending on the polarisation, it reflects 60% across c and 40% along c, a contrast of 20 points.", "The absorption of a small sphere of it in water has no strong, clear peak between 0.5 and 5 eV, but rises to 73 μm² per μm³ by 5 eV. The sphere's plasmon needs ε₁ near −3.5 and a small ε₂.", "From 1.92 eV to 2.82 eV, ε₁ is negative for one polarisation and positive for another, and that is the widest of several such stretches. But to count as hyperbolic it has to be larger in size than ε₂ in both, and no such range is 0.05 eV wide. Within that stretch it comes nearest at 2.28 eV, where ε is −5.6 + 11i across c and 4.7 + 12i along c."]}, "run_times": {"this_property": ["r²SCAN single point with independent-particle optics (10 atoms, 256 k-points, 128-point k-mesh for the optics, 163 bands, k·p interpolation between the k-points): 2.3 min on 4 vCPUs (AMD EPYC)."]}}